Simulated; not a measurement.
{"formula": "Bi2TeO6", "space_group": "P2_1/c", "property": "Raman spectrum", "method": {"name": "harmonic modes at Γ, from force constants, Born charges and Raman tensors by perturbation theory in r²SCAN, with Placzek's formula for a powder's areas at 532 nm and 300 K, off resonance", "program": "The DFT code, with our own scripts for the modes, their symmetries and their areas", "known_error": "In our tests on 40 insulators, half of 110 measured Raman lines were met within 1.4%, and nine in ten within 7%; the line of largest area was the one that is measured strongest in 8 of 10 crystals (whose spectra we took from memory), and no efficiency was set against a measured one."}, "notes": ["Strongest means of largest area. Widths aren't calculated, and a narrow line may stand taller.", "Only a few kinds of bond are examined in naming a mode's motion, so it may also stretch others.", "The vibrations are calculated without spin–orbit coupling, which can shift them with such heavy atoms.", "The remaining notes are on the crystal's structure and ground state.", "With spin–orbit coupling a gap in r²SCAN is usually too narrow, so it needn't be nearer the real one than the gap without."], "caution": "Some of these results are doubtful; see the notes after them.", "structure": {"cell": {"a": 5.453, "b": 6.813, "c": 9.426, "beta": 123.48}, "sites": [["Bi", "4e", 0.2901, 0.1055, 0.7693], ["Te", "2a", 0, 0, 0], ["O", "4e", 0.1354, 0.0913, 0.2248], ["O", "4e", 0.2648, 0.7799, 0.0977], ["O", "4e", 0.3117, 0.1455, 0.0067]], "relaxed_in": "r²SCAN", "starting_structure": "a calculated one from the Open Quantum Materials Database"}, "values": {"lines_allowed_by_symmetry": 24, "strongest_line_cm-1": 284, "strongest_line_percent_of_area": 25, "strongest_line_efficiency_1e-9_per_cm_per_sr": 460, "total_efficiency_1e-9_per_cm_per_sr": 1800, "lines": [{"frequency_cm-1": 39, "symmetry": "Ag", "area_percent_of_strongest": null, "kinetic_energy_and_motion": "Bi 84%, O 16%"}, {"frequency_cm-1": 77, "symmetry": "Bg", "area_percent_of_strongest": 19, "kinetic_energy_and_motion": "Bi 86%"}, {"frequency_cm-1": 85, "symmetry": "Ag", "area_percent_of_strongest": 8, "kinetic_energy_and_motion": "Bi 93%"}, {"frequency_cm-1": 98, "symmetry": "Bg", "area_percent_of_strongest": 12, "kinetic_energy_and_motion": "Bi 85%, O 15%"}, {"frequency_cm-1": 110, "symmetry": "Ag", "area_percent_of_strongest": 12, "kinetic_energy_and_motion": "Bi 93%"}, {"frequency_cm-1": 117, "symmetry": "Bg", "area_percent_of_strongest": "<1", "kinetic_energy_and_motion": "Bi 88%"}, {"frequency_cm-1": 141, "symmetry": "Bg", "area_percent_of_strongest": 1, "kinetic_energy_and_motion": "O 77%, Bi 23%; turns TeO₆ groups"}, {"frequency_cm-1": 164, "symmetry": "Ag", "area_percent_of_strongest": 15, "kinetic_energy_and_motion": "O 90%; turns TeO₆ groups"}, {"frequency_cm-1": 261, "symmetry": "Ag", "area_percent_of_strongest": 84, "kinetic_energy_and_motion": "O 92%; turns TeO₆ groups"}, {"frequency_cm-1": 273, "symmetry": "Bg", "area_percent_of_strongest": 4, "kinetic_energy_and_motion": "O 96%; turns TeO₆ groups"}, {"frequency_cm-1": 284, "symmetry": "Ag", "area_percent_of_strongest": 100, "kinetic_energy_and_motion": "O 93%; turns TeO₆ groups"}, {"frequency_cm-1": 339, "symmetry": "Bg", "area_percent_of_strongest": 10, "kinetic_energy_and_motion": "O 93%; turns TeO₆ groups"}, {"frequency_cm-1": 404, "symmetry": "Ag", "area_percent_of_strongest": 52, "kinetic_energy_and_motion": "O 98%; bends TeO₆ groups"}, {"frequency_cm-1": 407, "symmetry": "Bg", "area_percent_of_strongest": 1, "kinetic_energy_and_motion": "O 99%; bends TeO₆ groups"}, {"frequency_cm-1": 458, "symmetry": "Bg", "area_percent_of_strongest": 7, "kinetic_energy_and_motion": "O 99%; bends TeO₆ groups"}, {"frequency_cm-1": 460, "symmetry": "Ag", "area_percent_of_strongest": 35, "kinetic_energy_and_motion": "O 99%; bends TeO₆ groups"}, {"frequency_cm-1": 491, "symmetry": "Ag", "area_percent_of_strongest": 5, "kinetic_energy_and_motion": "O 99%; bends TeO₆ groups"}, {"frequency_cm-1": 539, "symmetry": "Bg", "area_percent_of_strongest": 4, "kinetic_energy_and_motion": "O 97%; bends TeO₆ groups"}, {"frequency_cm-1": 553, "symmetry": "Ag", "area_percent_of_strongest": 1, "kinetic_energy_and_motion": "O 100%; stretches Te–O antisymmetrically"}, {"frequency_cm-1": 560, "symmetry": "Bg", "area_percent_of_strongest": 3, "kinetic_energy_and_motion": "O 100%; stretches Te–O antisymmetrically"}, {"frequency_cm-1": 573, "symmetry": "Ag", "area_percent_of_strongest": 2, "kinetic_energy_and_motion": "O 100%; stretches Te–O antisymmetrically"}, {"frequency_cm-1": 627, "symmetry": "Bg", "area_percent_of_strongest": 1, "kinetic_energy_and_motion": "O 100%; stretches Te–O antisymmetrically"}, {"frequency_cm-1": 690, "symmetry": "Bg", "area_percent_of_strongest": "<1", "kinetic_energy_and_motion": "O 99%; stretches Te–O symmetrically"}, {"frequency_cm-1": 691, "symmetry": "Ag", "area_percent_of_strongest": 23, "kinetic_energy_and_motion": "O 100%; stretches Te–O symmetrically"}], "optical_modes_by_where_symmetry_allows_them": {"Raman": "12Ag + 12Bg", "infrared": "14Au + 13Bu"}, "mean_electronic_permittivity": 4.17}, "ground_state": {"method": "r²SCAN", "program": "dft", "energy_above_hull_meV_per_atom": 27, "magnetic_order": "none"}, "notes_on_the_results": {"notes": ["Its lines under 50 cm⁻¹ aren't counted among the strongest, in the shares or in the efficiencies. They lie close to the laser's own line, and their areas go nearly as the inverse square of an unsure frequency. As calculated, and in percent of the strongest line above 50 cm⁻¹, the area is 35 at 39 cm⁻¹.", "The line at 261 cm⁻¹ is 84% as strong as the strongest, so a small error could make them change places.", "In the vibration at 284 cm⁻¹, with the largest move of an atom taken as 0.1 Å, the first-order changes of length include 0.00 to +0.07 Å for Bi–O (2.17 to 2.19 Å long).", "For the three strongest lines above 50 cm⁻¹, the sites with at least 15% of the kinetic energy are: O1 (40%), O2 (36%) and O3 (18%) in the Ag line at 284 cm⁻¹; O3 (57%), O1 (19%) and O2 (16%) in the Ag line at 261 cm⁻¹; O3 (47%), O1 (32%) and O2 (20%) in the Ag line at 404 cm⁻¹. An element's sites are numbered in the structure's order.", "A separate calculation of its harmonic spectrum, by frozen waves, found no imaginary mode at its own wavevectors.", "The remaining notes are on the crystal's structure and ground state.", "The crystal's relaxation moved far from the starting structure.", "The crystal lies 27 meV per atom above another structure of this formula, one from our own calculations in space group P2_1/c too but with its atoms arranged differently.", "Another structure of this formula, one from the Materials Project in space group Cmce, lies 19 meV per atom below the crystal.", "Without spin–orbit coupling, a wide gap in r²SCAN of an oxide of Bi is typically within about 10% of the measured edge of absorption."]}, "run_times": {"this_property": ["r²SCAN DFPT Γ-point phonons, permittivity and Born charges with their ground state (18 atoms, 36 k-points, further k-points of its own for the field's response): 46 s on 16 vCPUs (AMD EPYC).", "r²SCAN DFPT Raman tensors and χ⁽²⁾ with their ground state (18 atoms, 18 k-points, 24-point k-mesh for the density and further k-points of its own for the field's response): 72 s on 16 vCPUs (AMD EPYC).", "Together these used 31 vCPU-minutes."]}}